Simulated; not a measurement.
{"formula": "Li2SiO3", "space_group": "Cmc2_1", "property": "Seebeck coefficient against doping and temperature", "of": {"carriers": "electrons"}, "method": {"name": "Boltzmann equation at a constant relaxation time, on r²SCAN's bands with spin–orbit coupling", "program": "The DFT code and BoltzTraP2 26.3.1", "known_error": "In our only tests with gaps over 1 eV in r²SCAN, on three oxides and TiCoSb, whose gaps reach 2.2 eV, it fell short of all 14 measured coefficients, typically by a third."}, "notes": ["BoltzTraP2 interpolated the bands from 166 k-points that symmetry leaves distinct, and misses further points near the edges by about 1 meV.", "Each mass is that of one parabolic band with as many electrons and the same conductivity or Seebeck coefficient.", "The values without an axis are for grains of all orientations side by side.", "While one sign of carrier conducts, the coefficient depends on how the relaxation time changes with energy, and not on its length. The second set of values has scattering in proportion to the density of states, which in doped crystals missed measurements by more, nearly always falling short, and sometimes had the wrong sign.", "The highest power factor is sought among the dopings of 10¹⁷ to 10²¹ per cm³ that give the coefficient the carriers' own sign, and leave the Fermi level within 0.5 eV of the gap.", "Doping only moves the Fermi level in the static crystal's bands, which is crude at 10²¹ per cm³. Phonon drag and polarons are left out, and whether the crystal can be so doped or so heated isn't calculated.", "The remaining notes are on the crystal's structure and ground state.", "The gap in r²SCAN is typically 20 to 30% too narrow, by our tests."], "caution": "Some of these results are doubtful; see the notes after them.", "values": {"net_doping_per_cm3": [1e+18, 1e+19, 1e+20, 1e+21], "seebeck_coefficient_microvolt_per_K": {"300 K": [-419, -227, -76, null], "600 K": [-509, -313, -136, null], "900 K": [-563, -366, -180, null]}, "seebeck_coefficient_with_scattering_by_density_of_states_microvolt_per_K": {"300 K": [-370, -183, -50, null], "600 K": [-461, -266, -98, null], "900 K": [-513, -316, -135, null]}, "seebeck_coefficient_by_axis_microvolt_per_K": {"a": {"300 K": [-419, -227, -76, null], "600 K": [-508, -312, -135, null], "900 K": [-561, -364, -178, null]}, "b": {"300 K": [-419, -227, -77, null], "600 K": [-510, -314, -136, null], "900 K": [-564, -367, -180, null]}, "c": {"300 K": [-419, -227, -76, null], "600 K": [-510, -314, -136, null], "900 K": [-564, -366, -180, null]}}, "conductivity_over_relaxation_time_1e18_per_ohm_m_s": {"300 K": [0.05, 0.49, 4.8, null], "600 K": [0.048, 0.48, 4.7, null], "900 K": [0.047, 0.47, 4.6, null]}, "conductivity_over_relaxation_time_by_axis_1e18_per_ohm_m_s": {"a": {"300 K": [0.044, 0.44, 4.2, null], "600 K": [0.043, 0.43, 4.2, null], "900 K": [0.042, 0.41, 4.0, null]}, "b": {"300 K": [0.05, 0.5, 4.8, null], "600 K": [0.049, 0.49, 4.8, null], "900 K": [0.048, 0.47, 4.7, null]}, "c": {"300 K": [0.054, 0.54, 5.2, null], "600 K": [0.053, 0.53, 5.1, null], "900 K": [0.052, 0.51, 5.0, null]}}, "fermi_level_above_the_conduction_band_bottom_eV": {"300 K": [-0.06, 0.01, 0.13, null], "600 K": [-0.18, -0.05, 0.12, null], "900 K": [-0.31, -0.13, 0.09, null]}, "conductivity_mass_in_electron_masses": {"300 K": [0.57, 0.57, 0.59, null], "600 K": [0.58, 0.59, 0.6, null], "900 K": [0.6, 0.6, 0.62, null]}, "seebeck_mass_in_electron_masses": {"300 K": [0.56, 0.56, 0.57, null], "600 K": [0.57, 0.57, 0.57, null], "900 K": [0.57, 0.57, 0.58, null]}, "highest_power_factor_over_relaxation_time_1e10_W_per_m_K2_s": {"300 K": 3.1, "600 K": 8.6, "900 K": 16}, "doping_at_that_power_factor_per_cm3": {"300 K": 4e+19, "600 K": 1e+20, "900 K": 2e+20}, "seebeck_coefficient_at_that_power_factor_microvolt_per_K": {"300 K": -129, "600 K": -136, "900 K": -134}, "gap_of_these_bands_eV": 6.07}, "structure": {"cell": {"a": 9.353, "b": 5.364, "c": 4.665}, "sites": [["Li", "8b", 0.1741, 0.1562, 0], ["Si", "4a", 0, 0.3281, 0.4959], ["O", "4a", 0, 0.3845, 0.8503], ["O", "8b", 0.1452, 0.1901, 0.4128]], "relaxed_in": "r²SCAN", "starting_structure": "a measured one from the Crystallography Open Database"}, "ground_state": {"method": "r²SCAN", "program": "dft", "energy_above_hull_meV_per_atom": 0, "magnetic_order": "none"}, "notes_on_the_results": {"notes": ["The bands have a gap of 6.07 eV, against a gap of 6.07 eV without spin–orbit coupling.", "Within 0.3 eV of their bottom, the conduction bands have minima at Γ (one valley).", "A null Seebeck coefficient at one doping is where the Fermi level would lie over 0.5 eV beyond the gap, which wasn't calculated."]}, "run_times": {"this_property": ["r²SCAN+SOC single point with band energies, 3 runs (12 atoms, 96 k-points): from 7 s (bands at 27 k-points) to 14 s (bands at 111 k-points) on 16 vCPUs (AMD EPYC), summing to 32 s.", "BoltzTraP2, band interpolation and Boltzmann transport (12 atoms, 14 bands, 166 irreducible k-points): 11 s on 4 vCPUs (AMD EPYC).", "BoltzTraP2, band interpolation and search for valleys (12 atoms, 14 bands, 166 irreducible k-points): 4 s on 4 vCPUs (AMD EPYC).", "Together these used 9.5 vCPU-minutes."]}}